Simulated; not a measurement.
{"formula": "Rb3Ca2NpS6", "space_group": "C2/m", "property": "refractive index and optical absorption", "method": {"name": "r²SCAN+rVV10 by independent particles, moved to HSE06's gap, without excitons, local fields, phonons or spin–orbit coupling", "program": "dft", "known_error": "We have no test on magnets, and in our tests on 54 other crystals with direct gaps over 1.2 eV, it missed the refractive index measured below the gap by 3% on average."}, "notes": ["Spin–orbit coupling, which is left out, splits a partly filled f shell, and may change the gap and this spectrum markedly.", "The onsets share the error of HSE06's gap. We have no test on such magnets, and in our tests on four magnetic dioxides of actinides HSE06 missed the measured gap by 0.3 eV on average.", "Coordinates of k are in the reciprocal axes of the conventional cell.", "The remaining notes are on the crystal's structure and ground state.", "A partly filled 5f shell has several states in r²SCAN, and a calculation can end in one that is up to 0.1 eV per atom above the lowest, with another gap and another ranking of the magnetic orders.", "The ground state's moments on neptunium are the spins alone, without the orbital moments that spin–orbit coupling brings. The real moments on neptunium, and their order, may be quite different, or they may vanish.", "r²SCAN puts the filled 5f levels of neptunium too high and the empty ones too low, so the real gap may be much wider than r²SCAN's.", "r²SCAN+rVV10 can choose the wrong magnetic order, or give one to a crystal that really has none."], "caution": "Some of these results are doubtful; see the notes after them.", "structure": {"cell": {"a": 7.109, "b": 12.22, "c": 7.913, "beta": 107.11}, "sites": [["Rb", "2a", 0, 0, 0], ["Rb", "4g", 0, 0.3264, 0], ["Ca", "4h", 0, 0.166, 0.5], ["Np", "2d", 0, 0.5, 0.5], ["S", "4i", 0.254, 0, 0.695], ["S", "8j", 0.2208, 0.3449, 0.693]], "relaxed_in": "r²SCAN+rVV10", "starting_structure": "a calculated one from the Alexandria database"}, "values": {"refractive_index_at_long_wavelengths": 2.15, "electronic_permittivity": 4.62, "refractive_index_at_589_nm": 2.36, "refractive_index_at_589_nm_by_polarisation": {"nearly perpendicular to the ab plane": 2.22, "at 4° from a": 2.37, "along b": 2.47}, "birefringence_at_long_wavelengths": 0.089, "birefringence_at_589_nm": 0.249, "abbe_number": null, "onset_of_direct_absorption_at_1_per_μm_eV": 2.07, "onset_above_band_gap_eV": 0.16, "onset_of_direct_absorption_at_10_per_μm_eV": 2.78, "direct_absorption_at_589_nm_per_μm": 1.8, "efficiency_of_an_ideal_solar_cell_0.5_μm_thick_by_direct_absorption_percent": 16.6}, "ground_state": {"method": "r²SCAN+rVV10", "program": "dft", "energy_above_hull_meV_per_atom": 18, "magnetic_order": "ferromagnetic", "kind_of_order_is_decided_in_this_method": false}, "notes_on_the_results": {"notes": ["Every transition is moved up by 1.13 eV, which makes the least direct gap 2.07 eV, as in HSE06. The band gap in HSE06 is 1.91 eV, and without phonons nothing is absorbed between the two.", "The transition across r²SCAN+rVV10's least direct gap, at a point near k = (0.17, 1, −0.43), is weak: its Kane energy 2|p|²/m is 0.01 eV, as a mean over polarisations. The first transition at that point whose mean Kane energy is 1 eV or more lies 2.65 eV higher.", "Some polarisation reaches 1 per μm at 2.07 eV, and each has done so by 2.26 eV. But they don't all reach it at once until 2.44 eV.", "Up to 9 eV, the mean ε₂, smoothed by 0.1 eV, has peaks of 1.8 at 3.1 eV, 2.7 at 3.9 eV, 3.9 at 4.5 eV and 4.2 at 6.3 eV.", "Light of 589 nm lies above the direct gap, so the index there is the real part of a complex one, which we haven't tested and which can change fast with the wavelength. The mean index rises by 0.0806 from 656 to 486 nm, for an Abbe number of 16.7, which doesn't count, since the crystal absorbs at or near those wavelengths.", "Sunlight (AM1.5G) offers 16.6 mA/cm² above the band gap of 1.91 eV, of which a film 500 nm thick on a mirror, with no reflection at its front, absorbs 11.3 by direct transitions. With only the radiative loss of a perfect absorber with that gap, a film's efficiency would be 16.6%. That is as uncertain as the absorption near the edge.", "The shift exceeds the gap that it corrects, so the strength of the absorption near the edge is uncertain. Where that absorption is strong, the index is uncertain too, even at long wavelengths. In a magnet one shift for all transitions is crude, and those within an ion's own shell, which colour many such crystals, are missing. With Np, spin–orbit coupling could lower the edge by anything from almost nothing to about 1.2 eV, and no value from this spectrum is corrected for that. If p, d or f levels of Np form a band edge, spin–orbit coupling mixes them, which can brighten a weak or forbidden transition, though not one that parity forbids, and can shrink the spread between polarisations. r²SCAN+rVV10 misplaces the f levels of Np, so the transitions from or to them are unreliable.", "The remaining notes are on the crystal's structure and ground state.", "The magnetic order is undecided, since the lowest states are too close to rank with confidence.", "The magnetic order is in doubt, since the runs that ranked the orders may have filled the orbitals differently."]}, "run_times": {"this_property": ["HSE06 single point with band energies, with its SCF unconverged (12 atoms, 3×3×3 k-mesh, bands at 9 k-points, spin-polarised): 39 s on 16 vCPUs (AMD EPYC).", "HSE06 single point with band energies, 2 runs (12 atoms, 3×3×3 k-mesh, bands at 9 k-points, spin-polarised): 4.5 to 8.5 min each on 16 vCPUs.", "PBEsol+U single point, 2 runs (12 atoms, 8 k-points, spin-polarised): 14 to 25 s each on 4 vCPUs (Intel Xeon).", "PBEsol+U search for the lowest filling of the orbitals (12 atoms, 8 k-points, spin-polarised, light settings): 98 s on 4 vCPUs (Intel Xeon).", "r²SCAN+rVV10 single point with independent-particle optics, 2 runs (12 atoms, 135 k-points, spin-polarised): 68 s (1 k-point for the optics, 41 empty bands) and 4.2 min (81 empty bands, k·p interpolation between the k-points) on 16 vCPUs.", "Together these used 5.2 vCPU-hours."]}}